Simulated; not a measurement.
{"formula": "FeCu4Au5", "space_group": "P4/mmm", "property": "altermagnetism and spin splitting", "method": {"name": "r²SCAN", "program": "dft", "known_error": "Its classing of a given order agreed with a second analysis for all 137 antiferromagnets in our tests, so it is as sure as the calculated order and structure."}, "notes": ["The values leave out spin–orbit coupling.", "The remaining notes are on the crystal's structure and ground state.", "r²SCAN puts the magnetic metals Cr, Fe and Co too low in energy beside many of their compounds, so one that has been made can seem unstable, most of all where that element is among its competing phases.", "r²SCAN can give a metal moments that are too large, or that the real one lacks, and can choose the wrong order."], "structure": {"cell": {"a": 2.833, "c": 18.24}, "sites": [["Fe", "1a", 0, 0, 0], ["Cu", "2g", 0, 0, 0.203], ["Cu", "2g", 0, 0, 0.4009], ["Au", "1d", 0.5, 0.5, 0.5], ["Au", "2h", 0.5, 0.5, 0.103], ["Au", "2h", 0.5, 0.5, 0.3018]], "relaxed_in": "r²SCAN", "starting_structure": "a calculated one from the Alexandria database"}, "values": {"is_altermagnet": false, "largest_spin_moment_within_a_sphere_μB": 3.25}, "ground_state": {"method": "r²SCAN", "program": "dft", "energy_above_hull_meV_per_atom": 28, "magnetic_order": "antiferromagnetic"}, "notes_on_the_results": {"notes": ["In the calculated order, spins are parallel out to 18.14 Å, and opposed in all of the Fe–Fe pairs at 18.24 Å and in all at 18.46 Å. The real crystal's pattern can be another.", "It isn't an altermagnet, since a translation takes one spin's atoms to the other's, which makes the two spins' bands the same at every k-point. None of the orders that were searched is one."]}}